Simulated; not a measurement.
{"material": "amorphous H₄₈Si₃₀C₁₇N₅ at 2.214 g/cm³", "nominal_atomic_percent": {"C": 17.0, "H": 48.0, "N": 5.0, "Si": 30.0}, "how_its_cells_were_made": "Learned potentials (NEPs) cooled 6 melts of about 152 atoms (starting temperature 3200 to 3700 K) at 7.2 to 33 K/ps, at the stated density. Of several coolings of each, the amorphous one of lowest energy was annealed by the learned potential PET-MAD. The amorphous ones were 6 from the NEP fitted to PBEsol. VASP, in r²SCAN+rVV10 without spin, then relaxed each glass's atoms at 0 K. Springs hindered gas molecules from forming while it was hot. The density is an input. So fast a quench leaves far more dangling bonds than a real film has, and the composition may really crystallise or unmix.", "remarks": ["Some of these results are doubtful; see the notes after them."], "cell": "Number 1 of 6. One cell's values scatter about the glass's.", "atoms_in_the_cell": {"C": 26, "H": 74, "N": 8, "Si": 46}, "structure": {"method": "A learned potential's quench, last relaxed in r²SCAN+rVV10 by our DFT code.", "cubic_cell_side_angstrom": 11.033, "positions_angstrom": {"C": [[3.31, 8.82, 0.97], [7.06, 0.72, 10.11], [5.47, 2.53, 1.23], [4.13, 0.35, 10.77], [8.14, 6.85, 4.6], [6.25, 9.35, 0.59], [9.02, 7.69, 1.7], [2.53, 4.24, 5.94], [8.26, 3.14, 0.93], [0.86, 3.54, 3.44], [7.54, 0.63, 2.1], [5.28, 5.86, 5.15], [9.57, 5.15, 2.36], [7.62, 6.11, 7.57], [4.69, 10.98, 2.79], [8.84, 2.87, 4.17], [0.65, 9.15, 2.13], [10.47, 5.11, 5.93], [4.5, 5.74, 8.03], [4.47, 8.72, 9.16], [1.57, 10.24, 2.8], [9.3, 8.1, 6.82], [3.61, 8.12, 3.71], [2.68, 1.38, 4.72], [1.19, 10.97, 0.03], [9.37, 9.85, 10.84]], "H": [[10.89, 1.96, 5.3], [0.01, 3.27, 7.79], [0.7, 8.16, 2.6], [5.03, 3.36, 5.89], [2.36, 0.9, 8.67], [10.11, 5.36, 8.64], [5.19, 2.49, 9.27], [2.34, 2.31, 10.5], [6.9, 2.45, 5.93], [10.0, 1.47, 10.9], [0.21, 1.8, 1.58], [7.99, 8.04, 1.72], [9.46, 9.23, 4.43], [9.14, 7.35, 9.47], [4.91, 0.44, 8.27], [6.79, 3.54, 7.78], [6.12, 2.26, 3.82], [6.93, 1.43, 7.57], [0.66, 1.15, 3.4], [6.8, 9.24, 3.28], [0.15, 10.88, 5.11], [3.63, 4.5, 1.15], [2.0, 9.88, 9.2], [2.4, 4.66, 10.64], [0.83, 8.31, 10.6], [7.88, 3.98, 0.34], [5.82, 10.4, 7.17], [1.34, 1.93, 7.07], [0.9, 8.47, 4.79], [10.63, 7.28, 3.9], [1.04, 5.58, 1.52], [4.36, 10.28, 5.37], [7.86, 4.63, 5.78], [7.13, 1.28, 2.88], [2.24, 9.96, 5.41], [2.09, 7.96, 8.01], [10.72, 9.38, 8.69], [3.72, 2.04, 7.18], [6.24, 7.12, 2.92], [9.71, 8.95, 10.31], [3.17, 9.96, 7.11], [0.6, 3.38, 9.7], [0.16, 7.51, 8.76], [9.16, 0.09, 4.12], [0.89, 9.02, 6.72], [4.69, 4.73, 8.42], [4.43, 3.93, 10.04], [10.2, 10.68, 6.78], [9.28, 2.95, 0.61], [6.16, 6.79, 9.92], [5.85, 5.11, 0.54], [2.44, 7.09, 9.96], [10.72, 0.52, 8.9], [0.47, 5.97, 10.6], [4.01, 6.39, 10.69], [8.75, 4.03, 9.1], [7.29, 9.57, 5.43], [9.01, 2.16, 8.66], [4.98, 6.7, 1.63], [6.65, 4.76, 9.78], [10.37, 0.06, 1.72], [9.02, 9.85, 2.68], [9.08, 3.0, 6.89], [9.63, 5.68, 10.65], [0.12, 3.63, 0.73], [2.9, 3.24, 8.59], [7.05, 0.5, 4.62], [1.41, 6.09, 2.99], [8.64, 10.9, 8.11], [6.33, 8.27, 0.75], [8.82, 0.96, 6.11], [7.48, 5.89, 0.57], [5.31, 1.36, 5.32], [2.65, 6.27, 1.72]], "N": [[2.88, 7.11, 6.1], [6.76, 4.57, 3.05], [2.69, 1.81, 1.87], [5.58, 7.99, 6.58], [7.25, 8.98, 8.86], [1.57, 6.11, 3.99], [1.52, 5.38, 8.29], [4.0, 3.68, 3.5]], "Si": [[2.55, 2.35, 6.33], [1.94, 3.93, 9.46], [9.31, 0.6, 2.7], [1.03, 4.76, 4.83], [10.99, 4.73, 7.64], [8.99, 6.35, 6.18], [5.59, 3.29, 2.92], [1.56, 9.21, 0.52], [1.5, 10.92, 4.55], [2.06, 7.58, 4.65], [8.32, 3.87, 2.69], [7.99, 1.11, 8.55], [4.23, 1.18, 1.43], [3.68, 7.28, 1.98], [2.47, 0.84, 10.14], [3.35, 9.67, 2.67], [9.86, 9.31, 1.57], [2.86, 5.67, 7.1], [1.12, 6.69, 9.5], [7.13, 1.73, 0.69], [4.82, 4.06, 0.41], [9.11, 3.84, 5.67], [4.74, 6.89, 9.51], [4.22, 4.32, 5.09], [8.29, 7.71, 8.32], [4.42, 7.51, 5.32], [6.36, 10.23, 2.27], [10.53, 0.21, 10.34], [0.19, 4.44, 1.96], [5.79, 9.13, 7.89], [7.86, 1.6, 5.18], [8.92, 6.07, 0.84], [5.32, 1.05, 9.54], [4.54, 9.55, 10.86], [7.48, 4.57, 8.59], [10.59, 9.33, 7.23], [5.9, 6.28, 6.86], [9.42, 6.78, 3.27], [2.55, 2.67, 3.35], [7.52, 9.93, 10.37], [10.59, 2.2, 3.82], [2.9, 9.14, 8.3], [1.28, 0.77, 1.73], [6.6, 6.08, 3.9], [4.36, 0.52, 4.6], [8.4, 8.62, 5.26]]}}, "density": {"method": "It's an input.", "g_per_cm3": 2.21}, "pressure": {"method": "The static pressure at that density, in r²SCAN+rVV10 by our DFT code.", "known_error": "It was within 1.5 GPa of VASP's in 19 films. It depends on the quench, and isn't a prediction of a deposited film's stress.", "gpa": 6.6}, "thermal_conductivity": {"method": "Calculated by the harmonic theory of Allen and Feldman, in r²SCAN+rVV10 without spin, by our plane-wave PAW DFT code. That relaxed the cell's atoms again at its volume, to 0.003 eV/Å, and found its force constants by perturbation theory, at 500 eV and the k-point (¼, ¼, ¼). They were interpolated to 4×4×4 wavevectors, with the long-ranged forces of the Born charges. A mode's diffusivity sums its couplings to the others by the heat flux, and we gave that sum's delta function a Gaussian's standard deviation of 1.6 meV, which is four spacings of the lower half of the modes. The modes have Bose–Einstein statistics, and the structure is frozen at every temperature. Anharmonicity, the long free paths of sound waves, any electrons' heat and a film's interfaces are left out.", "known_error": "It failed its check, and can read far too low. For 17 films of silicon nitride, silicon and carbon at room temperature, it gave a median 0.7 of the measured value, and 0.4 to 1.0 for eight in ten. It told them apart no better than one constant does. Hydrogenated silicon came out at a third of the measured value, and a bulk diamond-like carbon at under a tenth. Three carbon films read 0.8 to 1.5 at room temperature, and 0.4 to 0.9 at 100 K.", "at_300_k_w_per_m_k": 0.875, "along_x_y_and_z_at_300_k_w_per_m_k": [0.975, 0.84, 0.81], "by_temperature_w_per_m_k": {"100 K": 0.37, "150 K": 0.544, "200 K": 0.678, "250 K": 0.787, "300 K": 0.875, "400 K": 1.0, "500 K": 1.08, "600 K": 1.14}}, "dielectric_response": {"method": "Perturbation theory in r²SCAN+rVV10 by our DFT code, on a shifted 2×2×2 mesh, with the ions' part from the harmonic modes at Γ. One soft mode can dominate that part in a cell.", "known_error": "These weren't checked against measurements, and defect levels in a quenched cell's gap can inflate them. In 16 cells the electronic constant was a median 7% above that of a method in VASP, and the static one 11%.", "electronic_dielectric_constant": 4.93, "static_dielectric_constant": 8.25, "mean_born_charges_e": {"C": -2.21, "H": -0.43, "N": -2.65, "Si": 2.4}}, "notes_on_the_results": {"remarks": ["The cells together hold free molecules, which a real film might lose: 1 H4Si."]}, "run_times": ["r²SCAN+rVV10 relaxation, perturbation theory with a field and Allen–Feldman sums in our DFT code (154 atoms): 1,507 s on 16 vCPUs (AMD EPYC)."]}